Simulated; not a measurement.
{"formula": "AgMg2F5", "space_group": "Cmcm", "property": "relaxed structure and formation energy", "method": {"name": "r²SCAN", "program": "dft", "known_error": "On oxides and halides in our tests, it missed measured formation enthalpies by 0.07 eV per atom and volumes by 1% on average. Its competing phases and elements may have used any of our builds. Put on one zero, their energies agreed within 0.13 meV per atom in nine of ten, but about one magnetic run in fifty ended in another state."}, "notes": ["A learned potential took the relaxation's first steps, and DFT finished it. No distortion of lower symmetry was looked for, except any that an order of spins or orbitals brings, so the crystal may be unstable against one.", "The hull is built from a list of measured and predicted phases of these elements, in the same method. Most of those were relaxed by a learned potential and then loosely by DFT, which in a few left the potential's cell as it was.", "In our tests the cohesive energies of 22 transition metals missed by 0.4 eV per atom on average, and a compound carries its elements' errors in proportion.", "A label such as F1 counts that element's sites, in the structure's order.", "The formation energy is relative to fcc Ag, hcp Mg and F₂ molecules.", "Our list of phases has no other structure of this formula, so none was compared.", "r²SCAN puts Cu's and Ag's filled d levels too high, so such a compound's gap is typically 1 to 2 eV too narrow, and can close."], "values": {"formation_energy_eV_per_atom": -3.122, "energy_above_hull_meV_per_atom": 51, "cohesive_energy_eV_per_atom": 4.46, "band_gap_eV": 2.78, "gap_is_direct": true, "least_direct_gap_eV": 2.78, "density_g_per_cm3": 4.22, "volume_Å3_per_atom": 12.36, "magnetic_order": "none", "dimensions_of_bonding": 3, "is_polar": false, "nearest_neighbours_Å": {"Mg–F": 1.96, "Ag–F": 2.39}, "neighbours": {"Ag": "5 F (4 at 2.39 and 1 at 2.44 Å) [distorted AgF₅ square pyramid]", "Mg": "6 F at 1.96 to 2.07 Å [MgF₆ octahedron, angles 76 to 103°]", "F1": "2 Mg at 1.96 Å (151° apart) and 1 Ag at 2.44 Å", "F2": "3 Mg (2 at 1.99 and 1 at 2.07 Å)", "F3": "2 Mg at 1.98 and 2.00 Å (104° apart) and 2 Ag at 2.39 Å"}, "shortest_distances_of_other_pairs_Å": {"Mg–Mg": 3.14, "Ag–Mg": 3.46, "Ag–Ag": 3.9}, "lowest_mixture_of_other_formulas": [{"formula": "AgMgF3", "space_group": "R-3c", "share_of_atoms": 0.625, "formation_energy_eV_per_atom": -2.775, "structure_is_from": "the Materials Project"}, {"formula": "MgF2", "space_group": "P4_2/mnm", "share_of_atoms": 0.375, "formation_energy_eV_per_atom": -3.835, "structure_is_from": "the Materials Project"}], "energy_above_that_mixture_meV_per_atom": 51}, "structure": {"cell": {"a": 3.897, "b": 10.141, "c": 10.009}, "sites": [["Ag", "4c", 0, 0.0675, 0.25], ["Mg", "8f", 0, 0.357, 0.0604], ["F", "4c", 0, 0.308, 0.25], ["F", "8f", 0, 0.1759, 0.5348], ["F", "8f", 0, 0.4547, 0.6134]], "relaxed_in": "r²SCAN", "before_relaxation": {"source": "a calculated one from the Alexandria database", "space_group": "Cmcm", "cell": {"a": 3.935, "b": 10.419, "c": 10.193}, "sites": [["Ag", "4c", 0, 0.0727, 0.25], ["Mg", "8f", 0, 0.3575, 0.0609], ["F", "4c", 0, 0.3096, 0.25], ["F", "8f", 0, 0.1777, 0.535], ["F", "8f", 0, 0.4559, 0.6124]]}}, "notes_on_the_results": {"notes": ["Through its 5 F, Ag shares edges with 2 Ag, and corners with 10 Mg. Through its 6 F, Mg shares edges with 3 Mg, and corners with 5 Ag and 3 Mg (Mg–F–Mg 151 to 156°).", "The relaxed crystal is itself among the listed phases, one from Alexandria.", "No moments survive from a start with parallel spins.", "The band gap is direct, at Γ. The valence bands are as high at the zone-boundary point k = (0, 1, 0), to within 0.01 eV. Here k is in the reciprocal axes of the conventional cell."]}, "run_times": {"relaxation_and_ground_state": ["The learned potential PET-MAD, first guess at the structure, which DFT may not use (16 atoms): 13 s on 4 vCPUs (Intel Xeon).", "r²SCAN single point, 2 runs (16 atoms): 10 s (48 k-points, spin-polarised) and 27 s (192 k-points) on 4 vCPUs (AMD EPYC).", "r²SCAN relaxation (16 atoms, 48 k-points, 6 steps): 25 s on 4 vCPUs (AMD EPYC).", "r²SCAN single point with band energies (16 atoms, 48 k-points, bands at 82 k-points): 10 s on 16 vCPUs (AMD EPYC).", "r²SCAN single point with band energies (16 atoms, 48 k-points, bands at 16 k-points): 15 s on 4 vCPUs (AMD EPYC).", "Together these used 8.7 vCPU-minutes."]}}